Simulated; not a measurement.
{"formula": "Ca3Pd4P4", "space_group": "Pmmm", "property": "plasma frequency and Fermi velocity", "method": {"name": "r²SCAN", "program": "The DFT code and BoltzTraP2 26.3.1", "known_error": "In our tests on 28 metals, its plasma frequencies missed the measured ones by 13% in the median and were mostly too high, most of all in the magnets Fe and FeSn, at 1.7 and 2.6 times the measured."}, "notes": ["BoltzTraP2 interpolated the bands from 486 irreducible k-points. The sums over the Fermi surface are at 300 K, without spin–orbit coupling. The plasma frequency is Drude's, unscreened. All electrons are taken to have one mean free path λ, which isn't calculated. Correlations that make electrons heavier are left out."], "structure": {"cell": {"a": 4.056, "b": 4.092, "c": 12.094}, "sites": [["Ca", "1a", 0, 0, 0], ["Ca", "2r", 0, 0.5, 0.296], ["Pd", "1c", 0, 0, 0.5], ["Pd", "1h", 0.5, 0.5, 0.5], ["Pd", "2s", 0.5, 0, 0.188], ["P", "2s", 0.5, 0, 0.3819], ["P", "2t", 0.5, 0.5, 0.0929]], "relaxed_in": "r²SCAN", "starting_structure": "a calculated one from the Open Quantum Materials Database"}, "values": {"plasma_frequency_eV": 3.12, "rms_fermi_velocity_1e5_m_per_s": 4.9, "resistivity_times_mean_free_path_1e-16_ohm_m2": 26.0, "lowest_plasma_frequency_eV": 2.75, "highest_plasma_frequency_eV": 3.68, "resistivity_times_mean_free_path_along_best_axis_1e-16_ohm_m2": 18.9, "resistivity_times_mean_free_path_along_worst_axis_1e-16_ohm_m2": 33.6}, "ground_state": {"method": "r²SCAN", "program": "dft", "energy_above_hull_meV_per_atom": 0, "magnetic_order": "none"}, "notes_on_the_results": {"notes": ["The plasma frequency is 3.68 eV along b, 2.85 along a and 2.75 along c, with a root mean square of 3.12. On their own k-mesh, these sums have 0.28 states per eV and atom at the Fermi level.", "The resistivity times λ is 18.9 × 10⁻¹⁶ Ω m² along b, 30.6 along a and 33.6 along c, with a harmonic mean of 26.0."]}, "run_times": {"this_property": ["r²SCAN single point with band energies, 5 runs (11 atoms, 240 k-points): from 12 s (bands at 196 k-points) to 27 s (bands at 320 k-points) on 16 vCPUs, summing to 97 s.", "BoltzTraP2, band interpolation and Boltzmann transport, 3 runs (11 atoms, 6 bands): from 4 s (80 irreducible k-points) to 6 s (486 irreducible k-points) on 4 vCPUs (AMD EPYC), summing to 15 s.", "Together these used 27 vCPU-minutes."]}}